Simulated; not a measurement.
{"formula": "Ba3Te2F2", "space_group": "C2/m", "property": "band gap", "method": {"name": "HSE06, without phonons or spin–orbit coupling, but for the values that name the coupling", "program": "dft", "known_error": "In our tests on 150 semiconductors to which it gave 1 to 4 eV, HSE06 missed the measured gap by 0.3 eV on average, and was up to about 1 eV too narrow in ionic ones."}, "notes": ["The change that spin–orbit coupling makes to the gap is from HSE06 made self-consistent with it.", "In our tests on 16 gaps under 4 eV, HSE06 with the coupling was 0.2 eV narrower than measured on average, and it can be 1 eV narrower in an ionic crystal.", "Coordinates of k are in the reciprocal axes of the conventional cell."], "structure": {"cell": {"a": 13.564, "b": 4.586, "c": 8.352, "beta": 123.04}, "sites": [["Ba", "2a", 0, 0, 0], ["Ba", "4i", 0.1822, 0, 0.7314], ["Te", "4i", 0.4325, 0, 0.6601], ["F", "4i", 0.2138, 0, 0.0803]], "relaxed_in": "r²SCAN+rVV10", "starting_structure": "a calculated one from the Alexandria database"}, "values": {"band_gap_eV": 2.61, "gap_type": "indirect", "valence_top_at": "Γ", "conduction_bottom_at": "zone-boundary point k = (1, 0, 0)", "least_direct_gap_eV": 2.89, "least_direct_gap_at": "zone-boundary point k = (1, 0, 0)", "band_gap_with_spin_orbit_eV": 2.44, "least_direct_gap_with_spin_orbit_eV": 2.68}, "ground_state": {"method": "r²SCAN+rVV10", "program": "dft", "energy_above_hull_meV_per_atom": 82, "band_gap_eV": 2.2, "band_gap_with_spin_orbit_eV": 2.05, "magnetic_order": "none"}, "run_times": {"this_property": ["HSE06 single point with band energies (7 atoms, 45 k-points, bands at 8 k-points): 14 s on 16 vCPUs (AMD EPYC).", "HSE06 single point (7 atoms, 24 k-points): 6 s on 16 vCPUs (Intel Xeon).", "HSE06+SOC single point (7 atoms, 24 k-points): 39 s on 16 vCPUs (AMD EPYC).", "Together these used 16 vCPU-minutes."]}}